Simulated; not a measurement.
{"formula": "Ag6PtCl12", "space_group": "R-3", "property": "orbital make-up of the electronic states", "method": {"name": "r²SCAN+rVV10, with Löwdin's projections of the states", "program": "our DFT code", "known_error": "In our tests on 61 crystals, our DFT code and VASP agreed within 0.05 eV on a centre and 1 point on a share nine times in ten, but another choice of orbitals often changes a share by 10 to 60% of itself, and typically moves a centre by 0.1 eV, or by 0.3 for an early metal's d and 0.7 for a metal's p."}, "notes": ["Our DFT code projects the states on free atoms' orbitals, made orthogonal by Löwdin's method, and our own script averages over energy, so counts and shares are approximate.", "A shell's centre is the mean energy of the middle 80% of its filled states, over all its element's atoms, and its marks are the means around their 10% and 90% points. Its count includes its share of the bonds, so a formally empty shell has one too.", "Energies are from the Fermi level, and states are counted down to −12 eV, or −17 for Cl 3p. A shell may have gaps between its marks, so its centre is a mean and needn't be a level. Weight in a distant band can pull a mark far out, and the centre too.", "Densities of states are of both spins, and are converged to about 5%, except beside narrow peaks and in dips. Those at the Fermi level are averaged over about 0.1 eV, so beside a steep edge they take in its tail.", "The rest of the states lies in shells that aren't named, such as most elements' outer s, or in no orbital, as between the atoms. Most metals' empty p shells aren't projected on, so their neighbours' counts and shares take in part of that weight.", "These states are calculated without spin–orbit coupling, which would split Pt 5d."], "caution": "The crystal's structure or ground state is in some doubt; see the notes after the results.", "structure": {"cell": {"a": 11.246, "c": 11.749}, "sites": [["Ag", "18f", 0.0261, 0.2606, 0.6412], ["Pt", "3a", 0, 0, 0], ["Cl", "18f", 0.0115, 0.2012, 0.3848], ["Cl", "18f", 0.0299, 0.182, 0.8849]], "relaxed_in": "r²SCAN+rVV10", "starting_structure": "a calculated one from the Alexandria database"}, "values": {"filled_shells": {"Ag 4d": {"electrons_per_atom": 9.8, "centre_eV": -2.62, "lower_mark_eV": -4.3, "upper_mark_eV": -1.1}, "Pt 5d": {"electrons_per_atom": 8.0, "centre_eV": -4.47, "lower_mark_eV": -6.3, "upper_mark_eV": -1.5}, "Cl 3p": {"electrons_per_atom": 5.4, "centre_eV": -3.09, "lower_mark_eV": -5.4, "upper_mark_eV": -1.0}}, "states_at_the_fermi_level_per_eV_per_atom": 0.45, "mean_states_per_eV_per_atom_in_ranges_from_the_fermi_level": {"−1.5 to 0 eV": 0.78, "−0.3 to 0 eV": 0.34, "0 to 0.3 eV": 0.35, "0 to 1.5 eV": 0.2}, "shares_at_the_fermi_level_percent": {"Cl 3p": 56, "Ag 4d": 41, "Pt 5d": 1, "the rest": 2}, "states_at_the_fermi_level_per_eV_per_atom_of_its_element": {"Ag 4d": 0.58, "Pt 5d": 0.12, "Cl 3p": 0.39}}, "ground_state": {"method": "r²SCAN+rVV10", "program": "our DFT code", "energy_above_hull_meV_per_atom": 21, "magnetic_order": "none"}, "notes_on_the_results": {"notes": ["Within 1.5 eV of the Fermi level the density of states, per eV and atom and averaged over about 0.1 eV, is highest (1.45) at −1.35 eV. Unaveraged, it is under 0.002, as in a gap or a very light band, from about +0.18 to +1.12 eV.", "The remaining notes are on the crystal's structure and ground state.", "The crystal's strongest bonds, judged by their lengths, formed layers before its relaxation, and now form a three-dimensional network.", "The ground state's Fermi level lies about 0.2 eV below a gap of about 1.0 eV, with 2 holes between them for every 19 atoms.", "In our runs, under 1% of the halogen-rich crystals that began from a measured structure were metals without moments. So the real crystal may distort, split its valences or take moments, and have a gap, though HSE06 seldom opened one in such a metal's own structure."]}, "run_times": {"this_property": ["Our DFT code, r²SCAN+rVV10 single point with density of states (19 atoms, 5×5×5 k-mesh, 9×9×9 k-mesh for the density of states): 88 s on 16 vCPUs (Intel Xeon)."]}}